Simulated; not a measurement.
{"formula": "ZrFeSi2", "space_group": "Pnma", "property": "electric field gradients and quadrupole couplings", "method": {"name": "r²SCAN", "program": "dft", "known_error": "In our tests on 74 crystals, 83 quadrupole couplings of various elements lay typically 10% from the measured ones, and within 25% four times in five, though small ones can be far off."}, "notes": ["The gradients are for atoms at rest. Vzz is the tensor's principal value of largest size. A coupling is the size of eQVzz/h, for the isotope's tabulated quadrupole moment Q (Stone, IAEA, INDC(NDS)-0833, 2021). A site's number counts its element's sites in the structure's order.", "The remaining notes are on the crystal's structure and ground state.", "r²SCAN puts the magnetic metals Cr, Fe and Co too low in energy beside many of their compounds, so one that has been made can seem unstable, most of all where that element is among its competing phases."], "caution": "Some of these results are doubtful; see the notes after them.", "values": {"sites": {"Zr": {"Vzz_1e21_V_per_m2": -6.35, "asymmetry": 0.14, "Vzz_axis": "at 81° to its shortest bond (to Si)", "isotope": "91Zr", "quadrupole_coupling_size_MHz": 27.0, "highest_NQR_line_MHz": 8.07}, "Fe": {"Vzz_1e21_V_per_m2": 2.71, "asymmetry": 0.82}, "Si1": {"Vzz_1e21_V_per_m2": -2.73, "asymmetry": 0.94}, "Si2": {"Vzz_1e21_V_per_m2": -1.64, "asymmetry": 0.39}}}, "structure": {"cell": {"a": 6.172, "b": 3.916, "c": 9.396}, "sites": [["Zr", "4c", 0.228, 0.25, 0.1789], ["Fe", "4c", 0.0864, 0.25, 0.9032], ["Si", "4c", 0.2602, 0.25, 0.4691], ["Si", "4c", 0.453, 0.25, 0.8411]], "relaxed_in": "r²SCAN", "starting_structure": "a calculated one from the Alexandria database"}, "ground_state": {"method": "r²SCAN", "program": "dft", "energy_above_hull_meV_per_atom": 85, "magnetic_order": "none"}, "notes_on_the_results": {"notes": ["Among the atoms of Zr, Vzz lies along 2 different directions.", "At Fe, Si1 and Si2, a coarser mesh of k-points may change the gradient by up to a quarter, or by 0.04 × 10²¹ V/m² where it is small.", "Where the asymmetry is near 1, Vzz's sign and axis say little.", "The remaining notes are on the crystal's structure and ground state.", "Another structure of this formula, one from the Materials Project in space group Cmce, lies 53 meV per atom below the crystal."]}, "run_times": {"this_property": ["r²SCAN single point with electric field gradients, 2 runs (16 atoms): 17 s (384 k-points) and 30 s (840 k-points) on 16 vCPUs (Intel Xeon)."]}}